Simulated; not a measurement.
{"formula": "Na2NiFeF7", "space_group": "Imma", "property": "relaxed structure and formation energy", "method": {"name": "r²SCAN+U (U = 2.4 eV on Ni and 2.5 eV on Fe)", "program": "dft", "known_error": "On oxides and halides with a U in our tests, it missed measured formation enthalpies by 0.03 eV per atom and volumes by 1% on average. Its competing phases and elements may have used any of our builds. Put on one zero, their energies agreed within 0.13 meV per atom in nine of ten, but about one magnetic run in fifty ended in another state."}, "notes": ["A learned potential took the relaxation's first steps, and DFT finished it. No distortion of lower symmetry was looked for, except any that an order of spins or orbitals brings, so the crystal may be unstable against one.", "The hull is built from a list of measured and predicted phases of these elements, in the same method. Most of those were relaxed by a learned potential and then loosely by DFT, which in a few left the potential's cell as it was.", "The energies of the metals with a U, and of O₂, F₂ and Cl₂, each have a shift that is fitted to measured formation enthalpies.", "In our tests on fluorides of Cr and Co, the method favoured the metal's higher valence by about 0.2 eV per metal atom, which bears on the energy above the hull.", "A label such as Na1 counts that element's sites, in the structure's order.", "The formation energy is relative to bcc Na, Ni's fitted energy, Fe's fitted energy and F₂'s fitted energy.", "Our list of phases has no other structure of this formula, so none was compared.", "In our tests on five chlorides and bromides, the gap in r²SCAN with a U was up to 1.5 eV too narrow. We have tested no fluoride, whose gap may be several eV too narrow.", "r²SCAN+U can choose the wrong magnetic order, or give one to a crystal that really has none."], "values": {"formation_energy_eV_per_atom": -2.708, "energy_above_hull_meV_per_atom": 2, "band_gap_eV": 2.63, "gap_is_direct": true, "least_direct_gap_eV": 2.63, "density_g_per_cm3": 3.54, "volume_Å3_per_atom": 12.52, "magnetic_order": "ferrimagnetic", "kind_of_order_is_decided_in_this_method": true, "net_moment_μB_per_formula_unit": 3.0, "dimensions_of_bonding": 3, "is_polar": false, "nearest_neighbours_Å": {"Fe–F": 1.93, "Ni–F": 1.96, "Na–F": 2.21}, "neighbours": {"Na1": "8 F (2 at 2.21, 4 at 2.51 and 2 at 2.79 Å, the nearest two 180° apart) [NaF₈ hexagonal bipyramid]", "Na2": "8 F (4 at 2.43 and 4 at 2.73 Å)", "Ni": "6 F (2 at 1.96 and 4 at 1.99 Å) [NiF₆ octahedron, angles 84 to 96°]", "Fe": "6 F (4 at 1.93 and 2 at 1.96 Å) [FeF₆ octahedron, angles 84 to 96°]", "F1": "2 Ni at 1.96 Å (134° apart) and 2 Na at 2.79 Å", "F2": "1 Fe at 1.96 Å and 3 Na (1 at 2.21 and 2 at 2.43 Å)", "F3": "1 Fe at 1.93 Å, 1 Ni at 1.99 Å (Fe–F–Ni 137°) and 2 Na at 2.51 and 2.73 Å"}, "shortest_distances_of_other_pairs_Å": {"Na–Na": 3.6, "Na–Fe": 3.6, "Ni–Ni": 3.6, "Na–Ni": 3.65, "Ni–Fe": 3.65}, "lowest_mixture_of_other_formulas": [{"formula": "Na3FeF6", "space_group": "P2_1/c", "share_of_atoms": 0.455, "formation_energy_eV_per_atom": -2.903}, {"formula": "NiF2", "space_group": "P4_2/mnm", "share_of_atoms": 0.273, "formation_energy_eV_per_atom": -2.309, "structure_is_from": "the Materials Project"}, {"formula": "NaFeF4", "space_group": "P2_1/c", "share_of_atoms": 0.273, "formation_energy_eV_per_atom": -2.79}], "energy_above_that_mixture_meV_per_atom": 2}, "measured": ["The measured magnetic order is ferrimagnetic, at 4.2 K, by neutron diffraction, on a powder (Laligant et al., Journal of Solid State Chemistry, 1989).", "The measured Curie temperature is 88 K (quoted by Laligant et al., Journal of Solid State Chemistry, 1989).", "A real order can be non-collinear, or repeat over a longer distance than any of the few arrangements that are calculated.", "Measured: saturation moment per atom 0.209 μB (weberite type, single crystal).", "Measured on Na2FeNiF7 (Imm2): volume 12.67 Å³/atom (diffraction)."], "structure": {"cell": {"a": 7.198, "b": 10.289, "c": 7.44}, "sites": [["Na", "4a", 0, 0, 0], ["Na", "4c", 0.25, 0.25, 0.25], ["Ni", "4d", 0.25, 0.25, 0.75], ["Fe", "4b", 0, 0, 0.5], ["F", "4e", 0, 0.25, 0.8537], ["F", "8h", 0, 0.0918, 0.2688], ["F", "16j", 0.1998, 0.1161, 0.5638]], "relaxed_in": "r²SCAN+U (U = 2.4 eV on Ni and 2.5 eV on Fe)", "before_relaxation": {"source": "a calculated one from the Materials Project", "space_group": "Imma", "cell": {"a": 7.294, "b": 10.422, "c": 7.552}, "sites": [["Na", "4a", 0, 0, 0], ["Na", "4c", 0.25, 0.25, 0.25], ["Ni", "4d", 0.25, 0.25, 0.75], ["Fe", "4b", 0, 0, 0.5], ["F", "4e", 0, 0.25, 0.8529], ["F", "8h", 0, 0.0913, 0.2699], ["F", "16j", 0.1999, 0.1159, 0.563]]}}, "notes_on_the_results": {"notes": ["Through its 8 F, Na1 shares edges with 4 Na, 4 Ni and 2 Fe, and corners with 2 Na and 2 Fe. Through its 8 F, Na2 shares edges with 6 Na, 2 Ni and 4 Fe. Through its 6 F, Ni shares edges with 6 Na, and corners with 2 Ni (Ni–F–Ni 134°) and 4 Fe. Through its 6 F, Fe shares edges with 6 Na, and corners with 2 Na and 4 Ni.", "The relaxed crystal is itself among the listed phases, one from the Materials Project, and the Materials Project or the COD lists a sample in its space group.", "Occupations of the d shells' natural orbitals, out of 1 for each spin, with U = 2.5 eV on Fe and 2.4 eV on Ni: Ni, majority 1.00 × 3, 0.99 × 2 and minority 1.00 × 3, 0.11, 0.10; Fe, majority 0.99 × 5 and minority 0.21 × 2, 0.08 × 2, 0.07.", "The band gap is direct, at Γ. Both edges of the gap belong to the minority spin."]}, "run_times": {"relaxation_and_ground_state": ["r²SCAN+U single point, 6 runs (22 atoms): from 16 s (45 k-points, light settings) to 26 s (45 k-points, spin-polarised) on 4 vCPUs (AMD EPYC), summing to 1.9 min.", "r²SCAN+U single point, 11 runs (spin-polarised): from 8 s (22 atoms, 45 k-points, light settings) to 26 s (44 atoms, 24 k-points, light settings) on 16 vCPUs (AMD EPYC), summing to 3.0 min.", "r²SCAN+U relaxation, 2 runs (22 atoms, 45 k-points, spin-polarised, 5 steps): 10 to 15 s each on 16 vCPUs (AMD EPYC).", "r²SCAN+U single point with band energies, 2 runs (22 atoms, 144 k-points, spin-polarised): 20 s (bands at 8 k-points) and 32 s (bands at 54 k-points) on 16 vCPUs (AMD EPYC).", "Together these used 76 vCPU-minutes."]}}